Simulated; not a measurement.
{"material": "BeAu on SiGe(001)", "family": "metallic compounds on silicon and germanium", "design": {"semiconductor": "SiGe", "face": "(001)", "contact": "BeAu"}, "name": "BeAu on SiGe(001)", "semiconductor": "SiGe", "semiconductor_face": "(001)", "contact": "BeAu", "contact_structure": "relaxed from COD 1510595", "contact_space_group": "P2_13", "spin": "none, so any magnetic order is left out", "terminating_element": null, "segregated_element": null, "method": "Periodic cells of alternating semiconductor and contact, each with two interfaces and its own orientation of the contact, which takes the strain. The learned potential PET-MAD chose each cell's endings and arrangement. Our DFT code then relaxed all but the semiconductor's middle in r²SCAN (PAW, 480 eV). A barrier joins r²SCAN's Fermi level to the bulk's HSE06 band edges through the electrostatic potential in that middle, with spin–orbit coupling in the valence edge. It and the interface energy are means of the cell's two interfaces. The interface energy is against the bulk semiconductor and the strained contact, whose strain energy is the learned potential's, at the chemical potentials given, which are in the middle of any range that is left free, and against the pure element for any added atoms. That with no reservoir has each cell at the potentials that favour it least, of those that the two crystals allow. A relaxation has settled once its forces are under 0.12 eV/Å and the next step promises under 0.03 eV, or once they are under 0.35 eV/Å and two steps have gained under 0.03 eV.", "check_against_measurements": {"summary": "This method failed its comparison with measurements on such contacts. Against published barriers of 12 compound contacts on Si and Ge, half of them sputtered nitrides and most with one reading, it was 0.30 eV off (root mean square). The difference between two contacts was 0.36 eV off, which is worse than the 0.26 eV of predicting none, and had the right sign in only 7 of 18 pairs that differ by 0.2 eV or more. Three of the nitrides, including the worst miss, had an amorphous layer at the interface, which the calculation lacks, but it fails without them too. SiGe and interface energies are unchecked. So these values are this method's, and aren't known to be a real contact's.", "properties": {}}, "notes": ["every interface is clean and at 0 K; the search lets the outer 3 to 4 Å of each crystal mix, which for a reactive metal can take up most or all of the contact, as that may be only 11 Å thick", "the search is short and can miss the lowest arrangement, and the barriers have no image lowering or band bending", "the k-mesh is shifted to leave out the zone's centre, so states at a band's very edge aren't sampled; a negative barrier means that the Fermi level lies in the band, and its size is rough", "VASP supplied the band edges' small steps from the k-mesh to the true extrema, and the spin–orbit shift", "SiGe is an ordered crystal, which stands for the alloy with equal parts"], "caution": "Some of these results are doubtful; see the notes after them.", "electron_barrier_eV": 0.83, "hole_barrier_eV": 0.2, "hse06_band_gap_eV": 1.03, "interface_energy_J_per_m2": 0.79, "interface_energy_with_no_reservoir_J_per_m2": 0.9, "values_are": "means over the cells", "cells_without_a_result": 0, "barrier_standard_error_eV": 0.1, "barrier_standard_error_is": "from the 0.14 eV by which such a contact's cells usually scatter", "chemical_potentials_against_the_elements_eV": {"Si": 0.01, "Ge": 0.01, "Be": -0.13, "Au": -0.13}, "cells": [{"contact_face": "(110)", "contact_strains_percent": [2.5, -3.4], "area_angstrom2": 92.2, "formula": "Au46Be39Ge54Si60", "electron_barrier_eV": 0.85, "hole_barrier_eV": 0.19, "interface_energy_J_per_m2": 0.8, "rough_electron_barriers_at_the_semiconductors_upper_and_lower_faces_from_the_field_in_its_middle_eV": [0.77, 0.93], "k_mesh": [4, 2, 1], "largest_force_eV_per_angstrom": 0.059, "relaxation_settled": true, "thickest_mixed_layer_angstrom": 0.0, "contact_atoms": 85, "contact_atoms_over_3.6_angstrom_from_the_semiconductors": 59, "structure_from_the_learned_potential": {"lattice_angstrom": [[7.841, 0.0, 0.0], [0.0, 11.762, 0.0], [-1.882, 0.79, 39.201]], "species": ["Be", "Be", "Be", "Be", "Be", "Be", "Be", "Au", "Be", "Au", "Au", "Be", "Au", "Au", "Au", "Au", "Au", "Be", "Be", "Be", "Au", "Au", "Au", "Au", "Si", "Si", "Si", "Si", "Si", "Si", "Ge", "Ge", "Ge", "Ge", "Ge", "Ge", "Si", "Si", "Si", "Si", "Si", "Si", "Ge", "Ge", "Ge", "Ge", "Ge", "Ge", "Si", "Si", "Si", "Si", "Si", "Si", "Ge", "Ge", "Ge", "Ge", "Ge", "Ge", "Si", "Si", "Si", "Si", "Si", "Si", "Ge", "Ge", "Ge", "Ge", "Ge", "Ge", "Si", "Si", "Si", "Si", "Si", "Si", "Ge", "Ge", "Ge", "Ge", "Ge", "Ge", "Si", "Si", "Si", "Si", "Si", "Si", "Ge", "Ge", "Ge", "Ge", "Ge", "Ge", "Si", "Si", "Si", "Si", "Si", "Si", "Ge", "Ge", "Ge", "Ge", "Ge", "Ge", "Si", "Si", "Si", "Si", "Si", "Si", "Ge", "Ge", "Ge", "Ge", "Ge", "Ge", "Si", "Si", "Si", "Si", "Si", "Si", "Ge", "Ge", "Ge", "Ge", "Ge", "Ge", "Si", "Si", "Si", "Si", "Si", "Si", "Au", "Au", "Au", "Au", "Au", "Au", "Au", "Be", "Au", "Be", "Au", "Au", "Be", "Be", "Be", "Be", "Be", "Be", "Be", "Au", "Be", "Be", "Au", "Be", "Au", "Au", "Au", "Au", "Au", "Au", "Au", "Be", "Be", "Be", "Au", "Au", "Au", "Be", "Be", "Be", "Be", "Be", "Be", "Be", "Be", "Be", "Au", "Au", "Au", "Au", "Au", "Au", "Au", "Au", "Au", "Be", "Be", "Be", "Au", "Au", "Au"], "cartesian_positions_angstrom": [[7.706, 7.45, -16.085], [2.385, 3.571, -16.052], [5.08, 11.353, -16.026], [7.659, 10.541, -15.736], [5.042, 2.744, -15.727], [2.384, 6.596, -15.7], [2.452, 11.254, -15.188], [4.154, 5.005, -15.192], [5.056, 7.334, -15.149], [1.648, 8.929, -15.142], [6.759, 1.167, -15.138], [7.677, 3.485, -15.073], [6.894, 5.784, -14.495], [1.551, 1.901, -14.483], [4.259, 9.69, -14.387], [6.864, 8.667, -14.04], [4.121, 0.779, -14.007], [3.468, 3.112, -13.953], [0.84, 7.142, -13.692], [6.097, 11.148, -13.65], [0.656, 11.106, -13.58], [3.206, 7.138, -13.477], [1.696, 4.656, -13.44], [5.787, 3.358, -13.371], [7.699, 3.948, -11.996], [3.887, 3.928, -11.858], [4.699, 7.892, -11.727], [4.716, 0.042, -11.718], [7.13, 7.862, -11.702], [7.194, 11.727, -11.588], [3.966, 5.906, -10.468], [7.823, 2.025, -10.488], [7.711, 5.846, -10.473], [4.062, 9.837, -10.446], [4.0, 1.995, -10.411], [7.751, 9.766, -10.328], [1.927, 5.908, -9.167], [2.0, 9.796, -9.152], [1.971, 1.909, -9.112], [5.924, 2.049, -8.982], [5.848, 5.848, -8.961], [5.87, 9.818, -8.868], [1.962, 3.92, -7.735], [1.959, 7.843, -7.71], [1.967, 11.734, -7.684], [5.896, 0.065, -7.588], [5.859, 7.815, -7.572], [5.885, 3.938, -7.546], [3.911, 0.008, -6.247], [3.884, 3.923, -6.248], [3.883, 7.832, -6.241], [0.026, 0.002, -6.243], [0.041, 3.925, -6.246], [0.015, 7.839, -6.254], [3.921, 1.96, -4.852], [3.921, 5.881, -4.852], [3.921, 9.802, -4.852], [0.0, 1.96, -4.852], [0.0, 5.881, -4.852], [0.0, 9.802, -4.852], [5.881, 9.802, -3.465], [5.881, 1.96, -3.465], [5.881, 5.881, -3.465], [1.96, 9.802, -3.465], [1.96, 1.96, -3.465], [1.96, 5.881, -3.465], [5.881, 0.0, -2.079], [5.881, 3.921, -2.079], [5.881, 7.841, -2.079], [1.96, 0.0, -2.079], [1.96, 3.921, -2.079], [1.96, 7.841, -2.079], [0.0, 7.841, -0.693], [0.0, 0.0, -0.693], [0.0, 3.921, -0.693], [3.921, 7.841, -0.693], [3.921, 0.0, -0.693], [3.921, 3.921, -0.693], [0.0, 9.802, 0.693], [0.0, 1.96, 0.693], [0.0, 5.881, 0.693], [3.921, 9.802, 0.693], [3.921, 1.96, 0.693], [3.921, 5.881, 0.693], [1.96, 5.881, 2.079], [1.96, 9.802, 2.079], [1.96, 1.96, 2.079], [5.881, 5.881, 2.079], [5.881, 9.802, 2.079], [5.881, 1.96, 2.079], [1.96, 7.841, 3.465], [1.96, 0.0, 3.465], [1.96, 3.921, 3.465], [5.881, 7.841, 3.465], [5.881, 0.0, 3.465], [5.881, 3.921, 3.465], [3.921, 3.921, 4.852], [3.921, 7.841, 4.852], [3.921, 0.0, 4.852], [7.841, 3.921, 4.852], [7.841, 7.841, 4.852], [7.841, 0.0, 4.852], [3.915, 5.881, 6.237], [3.917, 9.808, 6.258], [3.924, 1.953, 6.247], [7.846, 5.876, 6.235], [7.846, 9.81, 6.25], [7.84, 1.95, 6.242], [5.881, 5.865, 7.61], [1.957, 5.883, 7.634], [1.958, 1.944, 7.632], [5.886, 1.929, 7.642], [5.888, 9.841, 7.644], [1.953, 9.804, 7.665], [5.891, 7.846, 8.96], [5.887, 3.897, 8.998], [1.967, 3.909, 9.004], [1.931, 7.829, 9.052], [1.963, 0.008, 9.068], [5.884, 0.008, 9.111], [3.961, 7.82, 10.347], [3.93, 3.84, 10.383], [0.004, 3.931, 10.386], [7.774, 7.837, 10.433], [3.896, 11.756, 10.509], [0.031, 0.042, 10.507], [3.982, 5.835, 11.674], [7.782, 5.859, 11.812], [3.911, 9.712, 11.809], [7.809, 9.782, 11.851], [0.068, 2.049, 11.865], [3.934, 1.967, 11.922], [2.018, 5.977, 12.997], [5.959, 2.079, 13.256], [1.954, 9.508, 13.25], [5.82, 5.636, 13.274], [5.819, 9.959, 13.28], [1.971, 2.223, 13.365], [5.103, 7.737, 14.282], [2.12, 11.658, 14.317], [5.609, 0.151, 14.696], [2.288, 4.32, 14.681], [7.62, 8.758, 14.757], [2.36, 7.551, 14.84], [5.265, 3.814, 14.875], [4.184, 5.912, 15.65], [6.924, 5.971, 15.733], [6.791, 2.086, 15.66], [4.025, 9.858, 15.772], [1.277, 1.998, 15.808], [1.633, 9.789, 15.822], [3.193, 0.311, 16.442], [0.578, 4.219, 16.482], [5.902, 8.258, 16.503], [3.462, 3.638, 16.669], [0.625, 7.544, 16.744], [5.626, 11.192, 16.992], [4.962, 1.786, 17.134], [3.198, 8.101, 17.239], [5.844, 4.228, 17.267], [2.357, 5.766, 17.27], [0.614, 0.306, 17.373], [7.608, 9.78, 17.407], [2.396, 10.464, 18.109], [4.997, 6.553, 18.007], [7.568, 2.62, 18.079], [5.001, 9.433, 18.534], [7.62, 5.558, 18.468], [2.426, 1.647, 18.454], [4.192, 0.089, 19.081], [6.798, 7.845, 19.097], [1.587, 3.972, 19.038], [6.598, 0.113, 19.077], [1.391, 7.91, 19.041], [4.031, 3.996, 18.989], [3.175, 6.277, 19.707], [5.791, 2.373, 19.738], [0.578, 10.222, 19.753], [3.177, 9.3, 20.185], [5.812, 5.39, 20.109], [0.614, 1.49, 20.134], [5.81, 10.106, 20.745], [0.577, 6.176, 20.708], [3.222, 2.278, 20.681], [4.998, 7.628, 20.779], [7.62, 3.743, 20.779], [2.402, 11.6, 20.784], [7.6, 8.535, 21.383], [2.379, 4.6, 21.333], [4.991, 0.702, 21.406], [2.372, 7.553, 21.761], [4.992, 3.657, 21.741], [7.614, 11.486, 21.764], [1.571, 9.868, 22.42], [4.174, 5.928, 22.423], [6.778, 2.037, 22.439], [4.034, 9.862, 22.455], [6.679, 5.938, 22.464], [1.437, 2.028, 22.437]]}, "structure_relaxed_in_r2scan": {"lattice_angstrom": [[7.841, 0.0, 0.0], [0.0, 11.762, 0.0], [-1.911, 0.808, 39.17]], "species": ["Be", "Be", "Be", "Be", "Be", "Be", "Be", "Au", "Be", "Au", "Au", "Be", "Au", "Au", "Au", "Au", "Au", "Be", "Be", "Be", "Au", "Au", "Au", "Au", "Si", "Si", "Si", "Si", "Si", "Si", "Ge", "Ge", "Ge", "Ge", "Ge", "Ge", "Si", "Si", "Si", "Si", "Si", "Si", "Ge", "Ge", "Ge", "Ge", "Ge", "Ge", "Si", "Si", "Si", "Si", "Si", "Si", "Ge", "Ge", "Ge", "Ge", "Ge", "Ge", "Si", "Si", "Si", "Si", "Si", "Si", "Ge", "Ge", "Ge", "Ge", "Ge", "Ge", "Si", "Si", "Si", "Si", "Si", "Si", "Ge", "Ge", "Ge", "Ge", "Ge", "Ge", "Si", "Si", "Si", "Si", "Si", "Si", "Ge", "Ge", "Ge", "Ge", "Ge", "Ge", "Si", "Si", "Si", "Si", "Si", "Si", "Ge", "Ge", "Ge", "Ge", "Ge", "Ge", "Si", "Si", "Si", "Si", "Si", "Si", "Ge", "Ge", "Ge", "Ge", "Ge", "Ge", "Si", "Si", "Si", "Si", "Si", "Si", "Ge", "Ge", "Ge", "Ge", "Ge", "Ge", "Si", "Si", "Si", "Si", "Si", "Si", "Au", "Au", "Au", "Au", "Au", "Au", "Au", "Be", "Au", "Be", "Au", "Au", "Be", "Be", "Be", "Be", "Be", "Be", "Be", "Au", "Be", "Be", "Au", "Be", "Au", "Au", "Au", "Au", "Au", "Au", "Au", "Be", "Be", "Be", "Au", "Au", "Au", "Be", "Be", "Be", "Be", "Be", "Be", "Be", "Be", "Be", "Au", "Au", "Au", "Au", "Au", "Au", "Au", "Au", "Au", "Be", "Be", "Be", "Au", "Au", "Au"], "cartesian_positions_angstrom": [[7.755, 7.425, -16.096], [2.378, 3.556, -16.018], [5.107, 11.292, -16.028], [7.676, 10.541, -15.747], [5.067, 2.765, -15.716], [2.384, 6.598, -15.707], [2.475, 11.236, -15.173], [4.156, 4.992, -15.229], [5.091, 7.327, -15.183], [1.692, 8.917, -15.155], [6.771, 1.17, -15.152], [7.702, 3.467, -15.059], [6.908, 5.781, -14.496], [1.597, 1.878, -14.48], [4.318, 9.663, -14.411], [6.948, 8.648, -14.042], [4.18, 0.741, -14.009], [3.524, 3.078, -13.977], [0.894, 7.059, -13.792], [6.143, 11.099, -13.692], [0.648, 11.133, -13.579], [3.296, 7.141, -13.503], [1.752, 4.652, -13.438], [5.812, 3.399, -13.376], [7.73, 3.99, -11.979], [3.905, 3.9, -11.834], [4.635, 7.876, -11.644], [4.719, 0.068, -11.697], [7.039, 7.891, -11.694], [7.176, 11.729, -11.571], [3.947, 5.869, -10.44], [7.82, 2.032, -10.502], [7.701, 5.881, -10.482], [4.028, 9.855, -10.437], [3.973, 1.986, -10.387], [7.716, 9.767, -10.316], [1.904, 5.906, -9.143], [1.972, 9.803, -9.122], [1.95, 1.911, -9.086], [5.92, 2.057, -8.987], [5.855, 5.851, -8.949], [5.839, 9.815, -8.86], [1.949, 3.923, -7.724], [1.953, 7.843, -7.697], [1.95, 11.738, -7.667], [5.889, 0.068, -7.6], [5.844, 7.82, -7.569], [5.879, 3.936, -7.547], [3.91, 0.012, -6.249], [3.881, 3.924, -6.247], [3.878, 7.832, -6.232], [0.011, 0.002, -6.237], [0.031, 3.926, -6.24], [0.005, 7.839, -6.252], [3.921, 1.96, -4.852], [3.921, 5.881, -4.852], [3.921, 9.802, -4.852], [0.0, 1.96, -4.852], [0.0, 5.881, -4.852], [0.0, 9.802, -4.852], [5.881, 9.802, -3.465], [5.881, 1.96, -3.465], [5.881, 5.881, -3.465], [1.96, 9.802, -3.465], [1.96, 1.96, -3.465], [1.96, 5.881, -3.465], [5.881, 0.0, -2.079], [5.881, 3.921, -2.079], [5.881, 7.841, -2.079], [1.96, 0.0, -2.079], [1.96, 3.921, -2.079], [1.96, 7.841, -2.079], [0.0, 7.841, -0.693], [0.0, 0.0, -0.693], [0.0, 3.921, -0.693], [3.921, 7.841, -0.693], [3.921, 0.0, -0.693], [3.921, 3.921, -0.693], [0.0, 9.802, 0.693], [0.0, 1.96, 0.693], [0.0, 5.881, 0.693], [3.921, 9.802, 0.693], [3.921, 1.96, 0.693], [3.921, 5.881, 0.693], [1.96, 5.881, 2.079], [1.96, 9.802, 2.079], [1.96, 1.96, 2.079], [5.881, 5.881, 2.079], [5.881, 9.802, 2.079], [5.881, 1.96, 2.079], [1.96, 7.841, 3.465], [1.96, 0.0, 3.465], [1.96, 3.921, 3.465], [5.881, 7.841, 3.465], [5.881, 0.0, 3.465], [5.881, 3.921, 3.465], [3.921, 3.921, 4.852], [3.921, 7.841, 4.852], [3.921, 0.0, 4.852], [7.841, 3.921, 4.852], [7.841, 7.841, 4.852], [7.841, 0.0, 4.852], [3.914, 5.882, 6.239], [3.917, 9.808, 6.255], [3.927, 1.954, 6.244], [7.846, 5.875, 6.24], [7.847, 9.812, 6.246], [7.842, 1.951, 6.24], [5.88, 5.864, 7.615], [1.96, 5.884, 7.641], [1.963, 1.952, 7.625], [5.888, 1.934, 7.641], [5.888, 9.845, 7.637], [1.955, 9.8, 7.66], [5.892, 7.855, 8.948], [5.893, 3.893, 9.007], [1.969, 3.909, 9.012], [1.936, 7.832, 9.059], [1.967, 0.011, 9.044], [5.881, 0.014, 9.109], [3.972, 7.837, 10.348], [3.936, 3.856, 10.395], [0.01, 3.927, 10.395], [7.768, 7.837, 10.425], [3.885, 11.768, 10.499], [0.043, 0.053, 10.479], [3.99, 5.861, 11.686], [7.784, 5.862, 11.815], [3.924, 9.733, 11.822], [7.806, 9.804, 11.834], [0.052, 2.036, 11.876], [3.916, 1.968, 11.942], [2.015, 5.973, 12.979], [5.95, 2.03, 13.25], [1.944, 9.495, 13.244], [5.842, 5.638, 13.282], [5.846, 9.967, 13.277], [1.937, 2.249, 13.384], [5.092, 7.732, 14.298], [2.075, 11.632, 14.356], [5.56, 0.14, 14.728], [2.249, 4.346, 14.702], [7.599, 8.705, 14.796], [2.339, 7.546, 14.83], [5.291, 3.795, 14.848], [4.197, 5.898, 15.694], [6.906, 5.944, 15.74], [6.784, 2.074, 15.665], [4.037, 9.839, 15.803], [1.281, 2.001, 15.824], [1.629, 9.745, 15.84], [3.243, 0.288, 16.471], [0.594, 4.237, 16.503], [5.886, 8.262, 16.566], [3.496, 3.681, 16.66], [0.626, 7.53, 16.783], [5.618, 11.194, 17.01], [4.955, 1.789, 17.11], [3.18, 8.091, 17.204], [5.847, 4.216, 17.272], [2.358, 5.754, 17.265], [0.638, 0.308, 17.392], [7.596, 9.782, 17.408], [2.386, 10.468, 18.101], [4.981, 6.576, 17.984], [7.574, 2.628, 18.066], [4.986, 9.455, 18.584], [7.608, 5.565, 18.463], [2.429, 1.649, 18.462], [4.199, 0.088, 19.059], [6.811, 7.831, 19.048], [1.59, 3.99, 19.02], [6.63, 0.124, 19.056], [1.422, 7.903, 19.025], [4.064, 3.993, 18.981], [3.175, 6.253, 19.708], [5.778, 2.367, 19.707], [0.576, 10.211, 19.763], [3.142, 9.328, 20.193], [5.78, 5.429, 20.098], [0.61, 1.511, 20.122], [5.832, 10.138, 20.73], [0.584, 6.189, 20.67], [3.232, 2.311, 20.66], [4.994, 7.619, 20.758], [7.612, 3.739, 20.76], [2.392, 11.601, 20.767], [7.589, 8.546, 21.324], [2.365, 4.606, 21.295], [4.977, 0.714, 21.358], [2.362, 7.564, 21.745], [4.998, 3.655, 21.732], [7.608, 11.496, 21.747], [1.593, 9.878, 22.378], [4.172, 5.911, 22.392], [6.775, 2.018, 22.387], [4.087, 9.845, 22.422], [6.687, 5.943, 22.43], [1.465, 2.035, 22.428]]}}, {"contact_face": "(110)", "contact_strains_percent": [2.5, -3.4], "area_angstrom2": 92.2, "formula": "Au49Be39Ge48Si55", "electron_barrier_eV": 0.82, "hole_barrier_eV": 0.22, "interface_energy_J_per_m2": 0.79, "k_mesh": [4, 2, 1], "largest_force_eV_per_angstrom": 0.053, "relaxation_settled": true, "thickest_mixed_layer_angstrom": 0.0, "contact_atoms": 88, "contact_atoms_over_3.6_angstrom_from_the_semiconductors": 62, "structure_from_the_learned_potential": {"lattice_angstrom": [[7.841, 0.0, 0.0], [0.0, 11.762, 0.0], [1.292, -2.195, 37.084]], "species": ["Be", "Be", "Be", "Be", "Be", "Be", "Au", "Be", "Be", "Au", "Au", "Be", "Au", "Au", "Au", "Au", "Au", "Au", "Be", "Au", "Au", "Au", "Au", "Si", "Si", "Si", "Si", "Si", "Si", "Ge", "Ge", "Ge", "Ge", "Ge", "Ge", "Si", "Si", "Si", "Si", "Si", "Si", "Ge", "Ge", "Ge", "Ge", "Ge", "Ge", "Si", "Si", "Si", "Si", "Si", "Si", "Ge", "Ge", "Ge", "Ge", "Ge", "Ge", "Si", "Si", "Si", "Si", "Si", "Si", "Ge", "Ge", "Ge", "Ge", "Ge", "Ge", "Si", "Si", "Si", "Si", "Si", "Si", "Ge", "Ge", "Ge", "Ge", "Ge", "Ge", "Si", "Si", "Si", "Si", "Si", "Si", "Ge", "Ge", "Ge", "Ge", "Ge", "Ge", "Si", "Si", "Si", "Si", "Si", "Si", "Ge", "Ge", "Ge", "Ge", "Ge", "Ge", "Si", "Si", "Si", "Si", "Si", "Si", "Ge", "Ge", "Ge", "Ge", "Ge", "Ge", "Si", "Si", "Si", "Si", "Si", "Si", "Si", "Au", "Be", "Au", "Au", "Be", "Au", "Au", "Au", "Au", "Au", "Au", "Au", "Au", "Au", "Be", "Be", "Be", "Be", "Be", "Be", "Be", "Be", "Be", "Au", "Au", "Au", "Be", "Be", "Be", "Au", "Au", "Au", "Au", "Au", "Au", "Au", "Au", "Au", "Be", "Be", "Be", "Be", "Be", "Be", "Be", "Be", "Be", "Au", "Au", "Au", "Be", "Be", "Be", "Au", "Au", "Au", "Au", "Au", "Au", "Au", "Au", "Au", "Be", "Be", "Be"], "cartesian_positions_angstrom": [[6.339, 11.444, -16.089], [1.169, 3.56, -16.048], [3.735, 7.476, -16.008], [6.284, 8.333, -15.739], [1.137, 0.477, -15.738], [3.798, 4.409, -15.717], [5.62, 6.052, -15.094], [2.73, 9.949, -15.052], [5.426, 2.14, -15.073], [2.902, 2.137, -15.068], [0.336, 10.003, -15.035], [0.166, 5.999, -14.971], [4.512, 11.639, -14.453], [1.861, 7.63, -14.28], [7.294, 3.72, -14.166], [7.221, 0.836, -14.101], [2.016, 4.704, -13.983], [4.453, 8.54, -13.895], [3.829, 6.224, -13.55], [4.693, 3.858, -13.487], [7.051, 7.824, -13.457], [1.973, 11.74, -13.322], [6.049, 10.446, -12.522], [0.582, 3.943, -11.878], [3.897, 11.656, -11.881], [0.138, 0.024, -11.788], [3.217, 7.885, -11.759], [3.072, 3.943, -11.676], [0.785, 7.858, -11.652], [3.876, 1.919, -10.523], [0.102, 5.863, -10.476], [0.068, 2.015, -10.453], [3.789, 5.904, -10.441], [0.101, 9.797, -10.375], [3.837, 9.783, -10.361], [5.88, 5.892, -9.195], [5.874, 2.013, -9.146], [5.892, 9.752, -9.089], [1.985, 1.925, -9.002], [1.93, 5.892, -8.916], [1.968, 9.855, -8.88], [5.882, 0.012, -7.727], [5.881, 3.952, -7.716], [5.876, 7.806, -7.684], [1.981, 3.893, -7.604], [1.944, 7.857, -7.558], [1.964, 0.037, -7.539], [3.961, 0.009, -6.242], [3.95, 3.922, -6.252], [3.935, 7.835, -6.241], [-0.038, 0.009, -6.244], [-0.011, 3.919, -6.265], [-0.034, 7.836, -6.232], [3.921, 1.96, -4.852], [3.921, 5.881, -4.852], [3.921, 9.802, -4.852], [0.0, 1.96, -4.852], [0.0, 5.881, -4.852], [0.0, 9.802, -4.852], [5.881, 9.802, -3.465], [5.881, 1.96, -3.465], [5.881, 5.881, -3.465], [1.96, 9.802, -3.465], [1.96, 1.96, -3.465], [1.96, 5.881, -3.465], [5.881, 0.0, -2.079], [5.881, 3.921, -2.079], [5.881, 7.841, -2.079], [1.96, 0.0, -2.079], [1.96, 3.921, -2.079], [1.96, 7.841, -2.079], [0.0, 7.841, -0.693], [0.0, 0.0, -0.693], [0.0, 3.921, -0.693], [3.921, 7.841, -0.693], [3.921, 0.0, -0.693], [3.921, 3.921, -0.693], [0.0, 9.802, 0.693], [0.0, 1.96, 0.693], [0.0, 5.881, 0.693], [3.921, 9.802, 0.693], [3.921, 1.96, 0.693], [3.921, 5.881, 0.693], [1.96, 5.881, 2.079], [1.96, 9.802, 2.079], [1.96, 1.96, 2.079], [5.881, 5.881, 2.079], [5.881, 9.802, 2.079], [5.881, 1.96, 2.079], [1.96, 7.841, 3.465], [1.96, 0.0, 3.465], [1.96, 3.921, 3.465], [5.881, 7.841, 3.465], [5.881, 0.0, 3.465], [5.881, 3.921, 3.465], [3.921, 3.921, 4.852], [3.921, 7.841, 4.852], [3.921, 0.0, 4.852], [7.841, 3.921, 4.852], [7.841, 7.841, 4.852], [7.841, 0.0, 4.852], [3.911, 5.878, 6.246], [3.931, 9.797, 6.235], [3.899, 1.965, 6.261], [7.851, 5.87, 6.248], [7.838, 9.8, 6.247], [7.861, 1.968, 6.24], [5.895, 1.986, 7.601], [5.878, 5.824, 7.62], [1.972, 9.78, 7.618], [5.876, 9.812, 7.648], [1.96, 5.877, 7.668], [1.939, 1.981, 7.698], [5.859, 7.785, 8.976], [5.932, 0.061, 9.0], [1.955, 11.716, 9.024], [1.92, 7.849, 9.054], [5.858, 3.889, 9.055], [1.964, 3.956, 9.131], [3.938, 0.144, 10.377], [3.913, 7.732, 10.416], [7.764, 7.885, 10.446], [0.006, 11.636, 10.461], [7.792, 4.061, 10.505], [3.943, 3.799, 10.559], [4.588, 9.799, 11.354], [0.421, 1.938, 11.643], [6.876, 5.922, 11.838], [7.023, 9.812, 11.888], [4.358, 5.845, 11.888], [3.884, 1.946, 11.966], [5.835, 3.493, 12.72], [0.7, 7.395, 12.721], [3.219, 11.495, 12.755], [0.635, 4.504, 12.967], [3.261, 8.464, 13.041], [5.886, 0.624, 13.088], [3.176, 3.64, 13.567], [0.645, 11.545, 13.646], [5.898, 7.535, 13.654], [5.191, 9.997, 13.73], [2.403, 6.034, 13.752], [7.549, 2.159, 13.918], [2.377, 1.452, 14.222], [5.062, 5.328, 14.264], [7.698, 9.231, 14.287], [4.973, 2.253, 14.612], [2.401, 10.129, 14.615], [7.686, 6.151, 14.68], [1.647, 7.802, 15.356], [4.257, 11.702, 15.403], [6.844, 3.91, 15.399], [4.097, 7.739, 15.318], [6.697, 11.651, 15.35], [1.458, 3.833, 15.252], [0.654, 1.536, 16.016], [3.272, 5.431, 15.965], [5.888, 9.334, 15.976], [0.657, 10.364, 16.375], [3.261, 2.519, 16.358], [5.875, 6.433, 16.422], [3.266, 9.509, 17.004], [5.879, 1.687, 17.011], [0.666, 5.608, 17.032], [2.448, 0.17, 17.083], [5.029, 4.085, 17.103], [7.689, 8.001, 17.079], [5.069, 11.132, 17.647], [7.681, 3.308, 17.663], [2.436, 7.225, 17.644], [7.693, 0.275, 18.026], [2.464, 4.191, 18.026], [5.075, 8.109, 18.031], [6.858, 9.74, 18.706], [1.646, 1.914, 18.727], [4.224, 5.822, 18.744], [1.455, 9.739, 18.704], [4.074, 1.903, 18.695], [6.679, 5.818, 18.732], [5.869, 3.472, 19.336], [0.625, 7.409, 19.363], [3.262, 11.315, 19.316], [5.886, 0.559, 19.703], [0.657, 4.47, 19.713], [3.264, 8.389, 19.69], [0.664, 11.533, 20.381], [3.262, 3.654, 20.411], [5.853, 7.546, 20.45], [7.68, 2.1, 20.517], [2.401, 6.06, 20.507], [5.031, 9.978, 20.431]]}, "structure_relaxed_in_r2scan": {"lattice_angstrom": [[7.841, 0.0, 0.0], [0.0, 11.762, 0.0], [1.226, -2.149, 37.065]], "species": ["Be", "Be", "Be", "Be", "Be", "Be", "Au", "Be", "Be", "Au", "Au", "Be", "Au", "Au", "Au", "Au", "Au", "Au", "Be", "Au", "Au", "Au", "Au", "Si", "Si", "Si", "Si", "Si", "Si", "Ge", "Ge", "Ge", "Ge", "Ge", "Ge", "Si", "Si", "Si", "Si", "Si", "Si", "Ge", "Ge", "Ge", "Ge", "Ge", "Ge", "Si", "Si", "Si", "Si", "Si", "Si", "Ge", "Ge", "Ge", "Ge", "Ge", "Ge", "Si", "Si", "Si", "Si", "Si", "Si", "Ge", "Ge", "Ge", "Ge", "Ge", "Ge", "Si", "Si", "Si", "Si", "Si", "Si", "Ge", "Ge", "Ge", "Ge", "Ge", "Ge", "Si", "Si", "Si", "Si", "Si", "Si", "Ge", "Ge", "Ge", "Ge", "Ge", "Ge", "Si", "Si", "Si", "Si", "Si", "Si", "Ge", "Ge", "Ge", "Ge", "Ge", "Ge", "Si", "Si", "Si", "Si", "Si", "Si", "Ge", "Ge", "Ge", "Ge", "Ge", "Ge", "Si", "Si", "Si", "Si", "Si", "Si", "Si", "Au", "Be", "Au", "Au", "Be", "Au", "Au", "Au", "Au", "Au", "Au", "Au", "Au", "Au", "Be", "Be", "Be", "Be", "Be", "Be", "Be", "Be", "Be", "Au", "Au", "Au", "Be", "Be", "Be", "Au", "Au", "Au", "Au", "Au", "Au", "Au", "Au", "Au", "Be", "Be", "Be", "Be", "Be", "Be", "Be", "Be", "Be", "Au", "Au", "Au", "Be", "Be", "Be", "Au", "Au", "Au", "Au", "Au", "Au", "Au", "Au", "Au", "Be", "Be", "Be"], "cartesian_positions_angstrom": [[6.357, 11.422, -16.133], [1.188, 3.517, -16.069], [3.777, 7.47, -16.052], [6.303, 8.306, -15.785], [1.194, 0.457, -15.761], [3.879, 4.359, -15.748], [5.633, 6.054, -15.126], [2.764, 9.942, -15.101], [5.475, 2.226, -15.09], [2.932, 2.11, -15.094], [0.362, 9.993, -15.072], [0.214, 5.981, -15.032], [4.519, 11.596, -14.458], [1.914, 7.628, -14.291], [7.277, 3.702, -14.139], [7.216, 0.786, -14.122], [1.993, 4.662, -14.012], [4.501, 8.504, -13.884], [3.782, 6.2, -13.749], [4.658, 3.899, -13.46], [7.124, 7.837, -13.507], [1.969, 11.773, -13.342], [6.047, 10.475, -12.47], [0.621, 3.935, -11.857], [3.841, 11.665, -11.841], [0.181, 0.064, -11.77], [3.216, 7.871, -11.764], [3.079, 3.952, -11.63], [0.787, 7.852, -11.642], [3.887, 1.926, -10.502], [0.108, 5.855, -10.464], [0.079, 2.027, -10.426], [3.789, 5.915, -10.418], [0.065, 9.794, -10.395], [3.815, 9.765, -10.367], [5.883, 5.887, -9.165], [5.882, 2.014, -9.124], [5.867, 9.747, -9.069], [1.992, 1.923, -8.984], [1.934, 5.895, -8.904], [1.95, 9.854, -8.883], [5.876, 0.013, -7.724], [5.884, 3.949, -7.698], [5.87, 7.802, -7.672], [1.985, 3.899, -7.601], [1.926, 7.857, -7.559], [1.957, 0.033, -7.538], [3.956, 0.005, -6.24], [3.95, 3.922, -6.245], [3.926, 7.839, -6.241], [-0.041, 0.006, -6.241], [-0.006, 3.917, -6.259], [-0.041, 7.839, -6.224], [3.921, 1.96, -4.852], [3.921, 5.881, -4.852], [3.921, 9.802, -4.852], [0.0, 1.96, -4.852], [0.0, 5.881, -4.852], [0.0, 9.802, -4.852], [5.881, 9.802, -3.465], [5.881, 1.96, -3.465], [5.881, 5.881, -3.465], [1.96, 9.802, -3.465], [1.96, 1.96, -3.465], [1.96, 5.881, -3.465], [5.881, 0.0, -2.079], [5.881, 3.921, -2.079], [5.881, 7.841, -2.079], [1.96, 0.0, -2.079], [1.96, 3.921, -2.079], [1.96, 7.841, -2.079], [0.0, 7.841, -0.693], [0.0, 0.0, -0.693], [0.0, 3.921, -0.693], [3.921, 7.841, -0.693], [3.921, 0.0, -0.693], [3.921, 3.921, -0.693], [0.0, 9.802, 0.693], [0.0, 1.96, 0.693], [0.0, 5.881, 0.693], [3.921, 9.802, 0.693], [3.921, 1.96, 0.693], [3.921, 5.881, 0.693], [1.96, 5.881, 2.079], [1.96, 9.802, 2.079], [1.96, 1.96, 2.079], [5.881, 5.881, 2.079], [5.881, 9.802, 2.079], [5.881, 1.96, 2.079], [1.96, 7.841, 3.465], [1.96, 0.0, 3.465], [1.96, 3.921, 3.465], [5.881, 7.841, 3.465], [5.881, 0.0, 3.465], [5.881, 3.921, 3.465], [3.921, 3.921, 4.852], [3.921, 7.841, 4.852], [3.921, 0.0, 4.852], [7.841, 3.921, 4.852], [7.841, 7.841, 4.852], [7.841, 0.0, 4.852], [3.948, 5.878, 6.263], [3.963, 9.796, 6.214], [3.916, 1.966, 6.243], [7.88, 5.865, 6.249], [7.85, 9.803, 6.244], [7.867, 1.97, 6.236], [5.9, 1.986, 7.593], [5.932, 5.823, 7.643], [2.011, 9.795, 7.573], [5.889, 9.797, 7.647], [1.991, 5.884, 7.672], [1.967, 1.968, 7.662], [5.977, 7.784, 9.003], [5.895, 0.053, 8.982], [1.965, 11.717, 8.985], [1.999, 7.886, 9.017], [5.931, 3.874, 9.091], [2.058, 3.929, 9.097], [3.908, 0.132, 10.389], [3.983, 7.726, 10.366], [7.9, 8.107, 10.433], [-0.01, 11.614, 10.362], [7.94, 3.745, 10.467], [4.008, 3.78, 10.575], [4.57, 9.781, 11.39], [0.506, 1.758, 11.736], [6.585, 5.837, 12.409], [7.05, 9.89, 11.914], [4.247, 5.87, 11.894], [3.837, 1.913, 12.042], [5.76, 3.495, 12.726], [0.567, 7.343, 12.667], [3.196, 11.46, 12.78], [0.56, 4.481, 12.828], [3.187, 8.461, 13.042], [5.856, 0.682, 13.133], [3.109, 3.7, 13.553], [0.61, 11.561, 13.768], [5.824, 7.626, 13.739], [5.272, 10.079, 13.698], [2.346, 6.096, 13.736], [7.572, 2.244, 13.932], [2.308, 1.557, 14.099], [5.031, 5.415, 14.301], [7.637, 9.299, 14.293], [4.928, 2.269, 14.651], [2.361, 10.087, 14.637], [7.66, 6.136, 14.739], [1.54, 7.81, 15.298], [4.171, 11.726, 15.411], [6.79, 3.959, 15.381], [4.014, 7.713, 15.409], [6.636, 11.635, 15.435], [1.408, 3.859, 15.253], [0.634, 1.59, 16.014], [3.224, 5.437, 15.947], [5.819, 9.341, 15.983], [0.612, 10.373, 16.393], [3.23, 2.537, 16.368], [5.841, 6.437, 16.499], [3.198, 9.508, 16.962], [5.86, 1.705, 16.971], [0.649, 5.6, 17.046], [2.372, 0.205, 17.092], [4.974, 4.1, 17.097], [7.64, 8.01, 17.083], [5.044, 11.178, 17.616], [7.67, 3.35, 17.637], [2.4, 7.277, 17.595], [7.668, 0.276, 17.993], [2.459, 4.155, 18.028], [5.018, 8.116, 18.011], [6.792, 9.762, 18.677], [1.58, 1.916, 18.743], [4.149, 5.834, 18.749], [1.395, 9.744, 18.698], [4.03, 1.884, 18.661], [6.639, 5.788, 18.779], [5.867, 3.478, 19.262], [0.604, 7.415, 19.309], [3.234, 11.314, 19.245], [5.859, 0.586, 19.669], [0.663, 4.484, 19.72], [3.234, 8.432, 19.652], [0.644, 11.52, 20.374], [3.275, 3.627, 20.386], [5.82, 7.559, 20.412], [7.623, 2.07, 20.598], [2.395, 6.062, 20.49], [5.011, 9.989, 20.406]]}}], "notes_on_the_results": {"notes": ["at hole barriers under 0.13 eV the Fermi level is inside r²SCAN's own valence band, whose holes may hold the barrier up", "the search could add or remove atoms at the chemical potentials given, as if from a reservoir, and the interface energy includes what that gained; had the two crystals been their only source, with pure elements left over, the same cells would give 0.90 J/m², or less if those elements reacted in turn"]}, "run_times": ["structure search with the learned potential PET-MAD, 4 runs (171 to 199 atoms): 852 to 1,239 s each on 16 vCPUs (AMD EPYC).", "r²SCAN relaxation in our DFT code, 2 runs (191 to 199 atoms): 205 to 349 s each on 16 vCPUs (AMD EPYC).", "r²SCAN single point in our DFT code (199 atoms): 883 s on 16 vCPUs (AMD EPYC).", "r²SCAN single point in our DFT code (191 atoms): 226 s on 16 vCPUs (Intel Xeon)."]}